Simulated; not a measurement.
{"conductor": "OsAl (CsCl type)", "space_group": "Pm-3m (221)", "shape": "a free-standing (110) film", "atoms_in_the_bare_cut's_repeat": "Al7Os7", "nominal_thickness_nm_at_r²SCAN's_lattice": 1.48, "series": ["The (110) films of OsAl (CsCl type)"], "about": "The ballistic conductance counts the channels that are open along the current, with the atoms at rest. It's the most that this perfect periodic structure could pass, with ideal contacts, and isn't a resistivity: a real line conducts far less once it's longer than a mean free path, and roughness can scatter its surface's states most.", "method": "Plane-wave PAW DFT in VASP, in r²SCAN, PBEsol, RPBE and PBEsol+SOC, at 450 eV, with the datasets Al and Os, about 15 Å of vacuum and no dipole correction. The structure is r²SCAN's, and in PBEsol and RPBE it's scaled evenly to that method's own bulk volume, without being relaxed again. PBEsol+SOC adds spin–orbit coupling to PBEsol's converged potential, without further self-consistency. The self-consistent run, which gives the work function, has a Gaussian smearing of 0.06 eV, and k-points that span 60 Å or more. In its fixed potential we took the bands and their slopes at 1405 k-points in r²SCAN, on a mesh that is 3 times as fine near the Fermi level. Our own script then continued each level linearly across its cell of that mesh, found the chemical potential at 300 K, and averaged the number of open channels over the electrons' energies. The bulk's values are calculated likewise, along the same direction. The nominal thickness is that of a layer that holds the conductor's atoms at the bulk's mean volume for an atom. The excess energy is at 0 K, over as much of the bulk crystal as its atoms make. 1 fΩ m² is 10⁻¹⁵ Ω m², and one quantum is 77.5 µS.", "structure_found_by": "It's a flat cut through the crystal. It keeps r²SCAN's bulk lattice along its plane, in the shortest repeat. PBEsol relaxed all its atoms, both as cut and from a shaken start with no symmetry. The shaken one ended no lower, to within 6 meV, so r²SCAN then relaxed the other. Longer repeats and other packings weren't searched, so it needn't be the lowest form, and a real film might reconstruct or break up. r²SCAN's relaxation has 0.1 eV of smearing, and k-points that span 40 Å or more. With those it also tried a start with parallel moments and one with mixed signs. No moment of 0.1 μB stayed that lowers the cell by 3 meV, so the final runs start with no spin.", "tests": "Our sums gave free electrons' exact conductance within 1% in one, two and three dimensions, but they can miscount at a node or a small gap, usually upwards, unless the mesh there is very fine. Several metals' bulk conductances are within about 1% of those that a second code, our DFT code, gave by another method, and CoSi's and CuAl2's within 3%. A finer mesh moved most tested bulks' by at most about 1%. In seven films, of Cu, Ru, Mo, NiAl, MoP, CoSi and NbAs, a cutoff of 600 eV, 5 Å more vacuum, denser k-points or a finer mesh for the bands moved r²SCAN's conductance by at most 1.1%, its excess energy by 0.4% and its work function by 0.03 eV (0.7%). ", "lab_check": "The conductance hasn't been checked against measurements. The work functions missed our check, on 24 clean faces of ten elements, in films of 1.5 nm or more, against Derry, Kern and Worth's recommended values (as arXiv:1902.07811 quotes them). On average r²SCAN's were 0.28 eV (5.9%) off, PBEsol's 0.20 eV (4.2%) and RPBE's 0.41 eV (8.7%), mostly too low, where our mark was 5%. Their changes between faces were 38 to 43% off, against a mark of 35%, though about 89% had the right sign.", "results": {"r²SCAN": {"ballistic_conductance_along": {"[001]": {"in_quanta_of_2e2_over_h_per_nm_of_width": 21.9, "per_area_of_the_cross_section_per_fOhm_m2": 1.14, "the_bulk's_per_fOhm_m2": 1.26, "over_the_bulk's": 0.909, "quanta_with_the_chemical_potential_shifted_by_eV": {"-0.2": 22.9, "-0.1": 22.2, "+0.1": 21.3, "+0.2": 19.9}, "conductivity_over_the_bulk's_if_all_states_had_one_lifetime": 0.708}, "[1-10]": {"in_quanta_of_2e2_over_h_per_nm_of_width": 18.0, "per_area_of_the_cross_section_per_fOhm_m2": 0.942, "the_bulk's_per_fOhm_m2": 1.36, "over_the_bulk's": 0.694, "quanta_with_the_chemical_potential_shifted_by_eV": {"-0.2": 19.2, "-0.1": 18.4, "+0.1": 17.7, "+0.2": 16.7}, "conductivity_over_the_bulk's_if_all_states_had_one_lifetime": 0.535}}, "density_of_states_at_the_chemical_potential_per_eV_and_atom_of_the_conductor": 0.756, "the_bulk's_density_of_states": 0.623, "work_function_eV": 4.88, "excess_energy_eV_per_atom": 0.3, "excess_energy_per_nominal_surface_J_m2": 2.65}, "PBEsol": {"lengths_scaled_by": 0.9991, "ballistic_conductance_along": {"[001]": {"in_quanta_of_2e2_over_h_per_nm_of_width": 22.6, "per_area_of_the_cross_section_per_fOhm_m2": 1.18, "the_bulk's_per_fOhm_m2": 1.27, "over_the_bulk's": 0.933, "quanta_with_the_chemical_potential_shifted_by_eV": {"-0.2": 22.8, "-0.1": 22.5, "+0.1": 21.3, "+0.2": 19.5}, "conductivity_over_the_bulk's_if_all_states_had_one_lifetime": 0.702}, "[1-10]": {"in_quanta_of_2e2_over_h_per_nm_of_width": 18.2, "per_area_of_the_cross_section_per_fOhm_m2": 0.949, "the_bulk's_per_fOhm_m2": 1.37, "over_the_bulk's": 0.692, "quanta_with_the_chemical_potential_shifted_by_eV": {"-0.2": 19.2, "-0.1": 18.4, "+0.1": 17.7, "+0.2": 16.3}, "conductivity_over_the_bulk's_if_all_states_had_one_lifetime": 0.506}}, "density_of_states_at_the_chemical_potential_per_eV_and_atom_of_the_conductor": 0.828, "the_bulk's_density_of_states": 0.643, "work_function_eV": 4.97, "excess_energy_eV_per_atom": 0.307, "excess_energy_per_nominal_surface_J_m2": 2.71}, "RPBE": {"lengths_scaled_by": 1.0117, "ballistic_conductance_along": {"[001]": {"in_quanta_of_2e2_over_h_per_nm_of_width": 22.1, "per_area_of_the_cross_section_per_fOhm_m2": 1.14, "the_bulk's_per_fOhm_m2": 1.23, "over_the_bulk's": 0.928, "quanta_with_the_chemical_potential_shifted_by_eV": {"-0.2": 22.4, "-0.1": 22.2, "+0.1": 20.8, "+0.2": 19.0}, "conductivity_over_the_bulk's_if_all_states_had_one_lifetime": 0.701}, "[1-10]": {"in_quanta_of_2e2_over_h_per_nm_of_width": 17.7, "per_area_of_the_cross_section_per_fOhm_m2": 0.915, "the_bulk's_per_fOhm_m2": 1.33, "over_the_bulk's": 0.686, "quanta_with_the_chemical_potential_shifted_by_eV": {"-0.2": 18.9, "-0.1": 18.2, "+0.1": 17.2, "+0.2": 16.0}, "conductivity_over_the_bulk's_if_all_states_had_one_lifetime": 0.51}}, "density_of_states_at_the_chemical_potential_per_eV_and_atom_of_the_conductor": 0.863, "the_bulk's_density_of_states": 0.683, "work_function_eV": 4.73, "excess_energy_eV_per_atom": 0.261, "excess_energy_per_nominal_surface_J_m2": 2.25}, "PBEsol+SOC": {"lengths_scaled_by": 0.9991, "ballistic_conductance_along": {"[001]": {"in_quanta_of_2e2_over_h_per_nm_of_width": 20.0, "per_area_of_the_cross_section_per_fOhm_m2": 1.05, "the_bulk's_per_fOhm_m2": 1.21, "over_the_bulk's": 0.864, "quanta_with_the_chemical_potential_shifted_by_eV": {"-0.2": 20.4, "-0.1": 20.6, "+0.1": 19.2, "+0.2": 16.9}, "conductivity_over_the_bulk's_if_all_states_had_one_lifetime": 0.6}, "[1-10]": {"in_quanta_of_2e2_over_h_per_nm_of_width": 15.4, "per_area_of_the_cross_section_per_fOhm_m2": 0.806, "the_bulk's_per_fOhm_m2": 1.25, "over_the_bulk's": 0.645, "quanta_with_the_chemical_potential_shifted_by_eV": {"-0.2": 16.5, "-0.1": 16.3, "+0.1": 14.6, "+0.2": 13.9}, "conductivity_over_the_bulk's_if_all_states_had_one_lifetime": 0.476}}, "density_of_states_at_the_chemical_potential_per_eV_and_atom_of_the_conductor": 0.796, "the_bulk's_density_of_states": 0.63}}, "agreement_on_the_conductance_per_area": {"[001]": {"range_across_methods_as_percent_of_their_mean": 12, "it_is": "below the bulk's in every method"}, "[1-10]": {"range_across_methods_as_percent_of_their_mean": 16, "it_is": "below the bulk's in every method"}}, "inside_the_film": {"about": "In r²SCAN. The shares of the conductance along [001] weigh each state by its projections on the atoms' spheres, which favour d orbitals.", "layers": 7, "spacings_of_the_top_layers_in_the_bulk_and_here_A": [[2.12, 2.117], [2.12, 2.107], [2.12, 2.123]], "percent_of_the_conductance_by_layer_from_the_top": [["AlOs", 16.2], ["AlOs", 14.8], ["AlOs", 12.5], ["AlOs", 12.9], ["AlOs", 12.5], ["AlOs", 14.8], ["AlOs", 16.2]]}, "structure_in_r²SCAN": {"repeat_A": [[2.9976, 0.0, 0.0], [0.0, 4.2392, 0.0]], "currents'_directions": {"[001]": [1.0, 0.0, 0.0], "[1-10]": [0.0, 1.0, 0.0]}, "atoms_A": [["Os", 1.499, 2.12, 7.521], ["Al", 0.0, 0.0, 7.488], ["Os", 1.499, 0.0, 9.633], ["Al", 0.0, 2.12, 9.609], ["Os", 1.499, 2.12, 11.718], ["Al", 0.0, 0.0, 11.737], ["Os", 1.499, 0.0, 13.85], ["Al", 0.0, 2.12, 13.85], ["Os", 1.499, 2.12, 15.982], ["Al", 0.0, 0.0, 15.963], ["Os", 1.499, 0.0, 18.067], ["Al", 0.0, 2.12, 18.091], ["Os", 1.499, 2.12, 20.179], ["Al", 0.0, 0.0, 20.212]]}, "run_times": ["r²SCAN relaxation of a bulk crystal, in VASP (2 atoms): 13 s on 16 vCPUs (AMD EPYC).", "r²SCAN bands of a bulk crystal, in VASP (2 atoms): 427 s on 16 vCPUs (AMD EPYC).", "PBEsol relaxation of a bulk crystal, in VASP, 2 runs (2 atoms): 7 to 10 s each on 16 vCPUs (AMD EPYC, Intel Xeon).", "PBEsol bands of a bulk crystal, in VASP (2 atoms): 176 s on 16 vCPUs (AMD EPYC).", "RPBE relaxation of a bulk crystal, in VASP, 2 runs (2 atoms): 8 to 12 s each on 16 vCPUs (AMD EPYC).", "RPBE bands of a bulk crystal, in VASP (2 atoms): 134 s on 16 vCPUs (Intel Xeon).", "PBEsol bands with spin–orbit coupling of a bulk crystal, in VASP (2 atoms): 697 s on 16 vCPUs (AMD EPYC).", "PBEsol relaxation of a film, in VASP, 2 runs (14 atoms): 182 to 556 s each on 16 vCPUs (AMD EPYC).", "r²SCAN relaxation of a film, in VASP (14 atoms): 658 s on 16 vCPUs (Intel Xeon).", "r²SCAN single point of a film, in VASP, 2 runs (14 atoms): 918 to 1,305 s each on 16 vCPUs (AMD EPYC, Intel Xeon).", "r²SCAN bands of a film, in VASP (14 atoms): 8,742 s on 16 vCPUs (AMD EPYC).", "r²SCAN single point of a bulk crystal, in VASP (2 atoms): 202 s on 16 vCPUs (AMD EPYC).", "PBEsol bands of a film, in VASP (14 atoms): 2,637 s on 16 vCPUs (AMD EPYC).", "PBEsol single point of a bulk crystal, in VASP (2 atoms): 40 s on 16 vCPUs (Intel Xeon).", "RPBE bands of a film, in VASP (14 atoms): 2,988 s on 16 vCPUs (AMD EPYC).", "RPBE single point of a bulk crystal, in VASP (2 atoms): 67 s on 16 vCPUs (Intel Xeon).", "PBEsol bands with spin–orbit coupling of a film, in VASP (14 atoms): 18,726 s on 16 vCPUs (Intel Xeon)."]}